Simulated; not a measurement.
{"reaction": "Ru(CO)4(OH2) → Ru(CO)3(OH2) + CO", "what": "Loss of CO from aquatetracarbonylruthenium as a neutral molecule, in the gas", "ligands": {"CO": "carbonyl", "OH2": "aqua"}, "about": "Each species is calculated as one uncharged molecule in vacuum, in its lowest form found, whatever its form in a real solid, liquid or vapour. Molecules are chosen to fill series, and some have never been made.", "series": ["Loss of CO from Ru(CO)4Z (Z neutral) as a neutral molecule, in the gas"], "method": {"program": "The DFT code, in Gaussian basis sets, with all electrons and scalar relativity (X2C).", "structures": "Shapes, conformers and spins were searched with the learned potential OrbMol-v2. The lowest few of each spin were then relaxed in PBE0-D3(BJ), which also gave the harmonic vibrations. That used x2c-TZVPPall on C and H, and the energies' basis on other atoms.", "energies": "Single points on those structures, each with a search for lower electronic states, in x2c-TZVPPall (quadruple zeta from K on) with added diffuse functions, and with no counterpoise correction. Open shells are unrestricted, and so is a singlet where that lowers it. Each species has the spin that is lowest in ωB97M-V, which is the main method. ωB97M(2) is a double hybrid. Its second-order term can fail badly for a partly filled d shell, above all in the first row.", "CCSD(T)": "On restricted Hartree–Fock orbitals, in x2c-TZVPPall, plus MP2's change on going to x2c-QZVPPall with added diffuse functions. Hf to Hg instead have cc-pwCVTZ-PP and cc-pwCVQZ-PP, with core potentials. The valence is correlated, with any shells just under it, and the rest is frozen. It isn't extrapolated to a complete basis.", "thermal_terms": "An ideal gas at 1 bar, of rigid rotors with PBE0-D3(BJ)'s unscaled harmonic vibrations. The entropy of modes under about 100 cm⁻¹ is damped by Grimme's formula. Only one conformer counts, so entropies and free energies of floppy molecules are rough. All the methods share these terms, and the spin–orbit shift.", "charges_and_bond_orders": "Intrinsic charges and spin populations come from the DFT code's own form of intrinsic atomic orbitals, and bond orders are Wiberg–Mayer indices in similar orbitals.", "spin_orbit_coupling": "Its shift is that of self-consistent two-component PBE0, in a triple-zeta basis with spin–orbit core potentials on heavy atoms. A light degenerate radical has its first-order lowering instead, and a free F, Cl or Br atom has its hydride's shift plus that lowering (an atom's from the DFT code's built-in PBE atom)."}, "check_against_measurements": "On 25 measured binding enthalpies of neutral ligands (mostly CO on transition metals, and amines and ethers on group 13), ωB97M-V is off by a mean of 13 kJ/mol (12%), and misses the marks that were set beforehand. Its changes between like molecules are 52% off, and 23 of the 27 clear ones have the right sign. The other methods' mean errors are PBE0-D3(BJ) 14% (a miss), r²SCAN-D4 17% (a miss), ωB97M(2) 27% (a miss), CCSD(T) 9.9% on 18. CCSD(T)'s leaves out 2 cases with a free Cu atom or opposed spins, withheld by a rule made after this check showed that such values can be far off.", "check_of_the_search": "Of 139 random reactions that were searched again, with 2.5 times the effort and other random starts, 0 of 263 species and 2 of 32 saddles came out over 4 kJ/mol lower. The largest fall in a barrier was 41 kJ/mol (13%). The reaction enthalpies moved by a mean of 0.1 kJ/mol (0.04%). That leaves out 1 whose repeat hadn't ended.", "products_less_reactants": {"enthalpy_at_298_K_kJ_per_mol": {"ωB97M-V": 98.0, "PBE0-D3(BJ)": 112.5, "r²SCAN-D4": 120.1, "ωB97M(2)": 103.4, "CCSD(T)": 90.7}, "agreement": "The 5 values agree on its sign. They span 29 kJ/mol, or 30% of ωB97M-V's.", "its_parts_kJ_per_mol": {"ωB97M-V electronic energy": 103.0, "spin–orbit shift": 0.1, "PBE0-D3(BJ) zero-point energy": -6.7, "heating to 298 K": 1.7}, "PBE0-D3(BJ)_entropy_at_298_K_J_per_mol_K": 148, "ωB97M-V_Gibbs_energy_at_1_bar_kJ_per_mol": {"298 K": 54, "500 K": 23, "700 K": -8}, "D3(BJ)_dispersion's_part_of_PBE0's_value_kJ_per_mol": 9.0}, "the_broken_bond_in_PBE0-D3(BJ)": {"ligand": "CO", "distances_Å": {"Ru–C": 1.946}, "bond_order": 0.8, "relaxed_force_constant_N_per_m": 206, "ligand's_intrinsic_charge_e": -0.2, "ligand's_Bader_charge_e": -0.22, "electronic_energy_to_part_the_unrelaxed_fragments_kJ_per_mol": 173, "their_relaxation_afterwards_kJ_per_mol": {"the rest": -54, "the ligand": -2}}, "ceilings_on_the_rate": {"method": "A rough ceiling, as no path was searched: the equilibrium constant, times the rate at which the two products would rejoin if every collision of hard spheres 5 Å across did so, and at most kT/h. A barrier to rejoining, a change of spin or the need to line up makes the real rate lower, perhaps by powers of ten. It's the forward rate alone, in the high-pressure limit, so a small molecule at a reactor's pressure can be far slower, and a surface far faster. The rates aren't checked against measurements, and an error of 10 kJ/mol changes one 8-fold at 300 °C. The methods share their entropies, whose error can be tenfold too, and isn't in the spread.", "200 °C": {"log10_of_the_rate_per_s": {"ωB97M-V": 6.9, "PBE0-D3(BJ)": 5.3, "r²SCAN-D4": 4.5, "ωB97M(2)": 6.3, "CCSD(T)": 7.7}, "spread_across_methods_in_powers_of_ten": 3.2, "in_ωB97M-V": {"set_by": "the products' parting", "ΔH_kJ_per_mol": 97, "log10_of_the_prefactor_of_exp(−ΔH/RT)_per_s": 17.6}}, "300 °C": {"log10_of_the_rate_per_s": {"ωB97M-V": 8.8, "PBE0-D3(BJ)": 7.5, "r²SCAN-D4": 6.8, "ωB97M(2)": 8.3, "CCSD(T)": 9.5}, "spread_across_methods_in_powers_of_ten": 2.7, "in_ωB97M-V": {"set_by": "the products' parting", "ΔH_kJ_per_mol": 95, "log10_of_the_prefactor_of_exp(−ΔH/RT)_per_s": 17.5}}, "400 °C": {"log10_of_the_rate_per_s": {"ωB97M-V": 10.1, "PBE0-D3(BJ)": 9.0, "r²SCAN-D4": 8.4, "ωB97M(2)": 9.7, "CCSD(T)": 10.7}, "spread_across_methods_in_powers_of_ten": 2.3, "in_ωB97M-V": {"set_by": "the products' parting", "ΔH_kJ_per_mol": 94, "log10_of_the_prefactor_of_exp(−ΔH/RT)_per_s": 17.4}}}, "species": [{"species": "Ru(CO)4(OH2)", "name": "aquatetracarbonylruthenium", "formula": "C4H2O5Ru", "spin": "singlet", "spins_tried": ["singlet", "triplet"], "starts_relaxed": {"by the learned potential": 30, "by DFT, until clearly higher": 6}, "in_PBE0-D3(BJ)": {"bonds_to_the_centre": [{"ligand": "CO", "count": 3, "distances_Å": {"Ru–C": 1.946}, "bond_order": 0.8, "relaxed_force_constant_N_per_m": 206, "ligand's_intrinsic_charge_e": -0.2}, {"ligand": "CO", "count": 1, "distances_Å": {"Ru–C": 1.844}, "bond_order": 1.14, "relaxed_force_constant_N_per_m": 376, "ligand's_intrinsic_charge_e": -0.04}, {"ligand": "OH2", "count": 1, "distances_Å": {"Ru–O": 2.241}, "bond_order": 0.21, "relaxed_force_constant_N_per_m": 97, "ligand's_intrinsic_charge_e": 0.15}], "angles_degrees": {"C–Ru–C": [89, 90, 116, 122], "C–Ru–O": [90, 180]}, "centre's_charge_e": {"intrinsic": 0.52, "Bader": 0.74}, "dipole_moment_D": 4.53, "highest_filled_level_eV": -6.38, "orbital_gap_eV": 4.05, "zero_point_energy_kJ_per_mol": 152.5, "entropy_at_298_K_J_per_mol_K": 464, "strongest_harmonic_infrared_bands_[cm⁻¹,km/mol]": [[502, 154], [2058, 1438], [2071, 1353], [2084, 600], [2164, 229]], "atoms_Å": "Ru 0.000 0.000 0.000; C 0.487 -1.644 -0.921; O 0.821 -2.616 -1.415; C -1.237 -0.183 1.491; O -1.911 -0.304 2.404; C 1.427 -0.211 1.149; O 2.311 -0.338 1.859; C 0.715 1.721 -0.538; O 1.182 2.727 -0.818; O -1.730 0.274 -1.399; H -2.213 1.075 -1.181; H -1.419 0.381 -2.301"}}, {"species": "Ru(CO)3(OH2)", "name": "aquatricarbonylruthenium", "formula": "C3H2O4Ru", "spin": "singlet", "spins_tried": ["singlet", "triplet"], "starts_relaxed": {"by the learned potential": 30, "by DFT, until clearly higher": 4}, "in_PBE0-D3(BJ)": {"bonds_to_the_centre": [{"ligand": "CO", "count": 2, "distances_Å": {"Ru–C": 1.901}, "bond_order": 1.0, "relaxed_force_constant_N_per_m": 248, "ligand's_intrinsic_charge_e": -0.16}, {"ligand": "CO", "count": 1, "distances_Å": {"Ru–C": 1.828}, "bond_order": 1.23, "relaxed_force_constant_N_per_m": 390, "ligand's_intrinsic_charge_e": -0.05}, {"ligand": "OH2", "count": 1, "distances_Å": {"Ru–O": 2.203}, "bond_order": 0.21, "relaxed_force_constant_N_per_m": 100, "ligand's_intrinsic_charge_e": 0.14}], "angles_degrees": {"C–Ru–C": [88, 141], "C–Ru–O": [95, 172]}, "centre's_charge_e": {"intrinsic": 0.23, "Bader": 0.61}, "dipole_moment_D": 5.66, "highest_filled_level_eV": -6.19, "orbital_gap_eV": 4.22, "zero_point_energy_kJ_per_mol": 132.4, "entropy_at_298_K_J_per_mol_K": 414, "strongest_harmonic_infrared_bands_[cm⁻¹,km/mol]": [[407, 218], [2037, 2003], [2054, 760], [2140, 315], [3946, 125]], "atoms_Å": "Ru 0.000 0.000 0.000; C -1.593 0.303 0.993; O -2.455 0.352 1.747; C 0.831 1.212 1.088; O 1.352 1.989 1.749; C 1.600 -1.027 0.039; O 2.492 -1.707 0.269; O -0.978 -1.260 -1.519; H -0.516 -2.071 -1.737; H -1.887 -1.501 -1.327"}}, {"species": "CO", "name": "carbon monoxide", "formula": "CO", "smiles": "[C-]#[O+]", "spin": "singlet"}], "run_times": ["search over shapes, conformers and spins, with the learned potential OrbMol-v2, 3 runs (2 to 12 atoms): 11 to 87 s each on 4 vCPUs (AMD EPYC, Intel Xeon).", "PBE0-D3(BJ) relaxations and vibrations, in the DFT code (12 atoms): 616 s on 8 vCPUs (AMD EPYC).", "single points in four functionals, with PBE0's charges and bond orders, in the DFT code (12 atoms): 101 s on 8 vCPUs (AMD EPYC).", "PBE0-D3(BJ) relaxations and vibrations, in the DFT code, 2 runs (2 to 10 atoms): 6 to 644 s each on 4 vCPUs (AMD EPYC).", "single points in four functionals, with PBE0's charges and bond orders, in the DFT code, 2 runs (2 to 10 atoms): 9 to 186 s each on 4 vCPUs (AMD EPYC).", "PBE0 single points without and with spin–orbit coupling, in the DFT code, 3 runs (2 to 12 atoms): 3 to 15 s each on 4 vCPUs (AMD EPYC).", "CCSD(T) in a triple-zeta basis, and MP2 in a quadruple-zeta one, in the DFT code, 2 runs (10 to 12 atoms): 97 to 388 s each on 16 vCPUs (AMD EPYC).", "CCSD(T) in a triple-zeta basis, and MP2 in a quadruple-zeta one, in the DFT code (2 atoms): 3 s on 4 vCPUs (AMD EPYC).", "PBE0-D3(BJ) single points of the two unrelaxed fragments, in the DFT code (10 atoms): 24 s on 4 vCPUs (AMD EPYC)."]}